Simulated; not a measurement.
{"formula": "ScCoP", "space_group": "P-62m", "property": "altermagnetism and spin splitting", "method": {"name": "r²SCAN", "program": "dft", "known_error": "Its classing of a given order agreed with a second analysis for all 137 antiferromagnets in our tests, so it is as sure as the calculated order and structure."}, "notes": ["The remaining notes are on the crystal's structure and ground state.", "r²SCAN puts the magnetic metals Cr, Fe and Co too low in energy beside many of their compounds, so one that has been made can seem unstable, most of all where that element is among its competing phases.", "r²SCAN can give a metal moments that are too large, or that the real one lacks, and can choose the wrong order."], "caution": "The crystal's structure or ground state is in some doubt; see the notes after the results.", "values": {"is_altermagnet": false, "largest_spin_moment_within_a_sphere_μB": 1.12}, "structure": {"cell": {"a": 6.269, "c": 3.642}, "sites": [["Sc", "3f", 0.4135, 0, 0], ["Co", "3g", 0.758, 0, 0.5], ["P", "1a", 0, 0, 0], ["P", "2d", "1/3", "2/3", 0.5]], "relaxed_in": "r²SCAN", "starting_structure": "a calculated one from the Alexandria database"}, "ground_state": {"method": "r²SCAN", "program": "dft", "energy_above_hull_meV_per_atom": 11, "magnetic_order": "antiferromagnetic"}, "notes_on_the_results": {"notes": ["In the calculated order, spins are parallel out to 2.63 Å, and opposed in all of the Co–Co pairs at 3.64 Å and in none at 4.20 Å. The real crystal's pattern can be another.", "It isn't an altermagnet, since a translation takes one spin's atoms to the other's, which makes the two spins' bands the same at every k-point. None of the orders that were searched is one.", "The remaining notes are on the crystal's structure and ground state.", "The crystal lies 11 meV per atom above another structure of this formula, one from the Materials Project in space group Pnma."]}}